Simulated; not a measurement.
{"formula": "CsGeBr3", "space_group": "R3m", "property": "the gap, split-off energies, and Rashba and valley splittings of an insulator", "method": {"name": "a study of the band edges with spin–orbit coupling, starting from the crystal as relaxed in r²SCAN+rVV10", "program": "dft", "settings": {"functional": "r2SCAN"}, "run_in": "r²SCAN with spin–orbit coupling", "as_run": ["The DFT code calculated the crystal again in r²SCAN with spin–orbit coupling, self-consistently and with no atom moved."], "in_general": "The DFT code finds the band edges self-consistently with spin–orbit coupling, on the ground state's structure. A Rashba or other linear coefficient is half the slope at which the spins' branches part, from where time reversal joins them. In r²SCAN, split-off energies lie typically 5% under the measurements in Carrier and Wei (arXiv:cond-mat/0403409). One giant Rashba splitting matches Sakano's photoemission (arXiv:1205.3005). The gaps are too narrow. The DFT code gives the levels and spins. Our own scripts take their differences and slopes, and take the crystal field out of a split-off energy by Hopfield's model."}, "notes": ["The DFT code calculated the crystal again in r²SCAN with spin–orbit coupling, self-consistently and with no atom moved."], "values": {"band_gap_with_spin–orbit_coupling_in_r²SCAN_in_eV": 1.17, "split-off_energy_of_the_valence_edge_in_r²SCAN_in_eV": null, "spin_splitting_at_the_valence_edge_in_r²SCAN_in_meV": 9, "linear_coefficient_of_the_valence_edge's_spin_splitting_in_r²SCAN_in_eV_Å": 0.4, "share_of_Rashba's_pattern_in_the_valence_edge's_spins_in_r²SCAN_in_%": 100, "share_of_the_valence_edge's_spins_on_one_axis_in_r²SCAN_in_%": 50, "overall_share_of_the_valence_edge's_spins_on_one_axis_in_r²SCAN_in_%": 50, "split-off_energy_of_the_conduction_edge_in_r²SCAN_in_eV": 0.149, "spin_splitting_at_the_conduction_edge_in_r²SCAN_in_meV": 0, "linear_coefficient_of_the_conduction_edge's_spin_splitting_in_r²SCAN_in_eV_Å": 0.08, "share_of_Rashba's_pattern_in_the_conduction_edge's_spins_in_r²SCAN_in_%": 100, "share_of_the_conduction_edge's_spins_on_one_axis_in_r²SCAN_in_%": 50, "overall_share_of_the_conduction_edge's_spins_on_one_axis_in_r²SCAN_in_%": 50, "valley_splitting_of_the_valence_edge_in_r²SCAN_in_meV": 0}, "structure": {"cell": {"a": 7.827, "c": 9.849}, "sites": [["Cs", "3a", 0, 0, 0], ["Ge", "3a", 0, 0, 0.4767], ["Br", "9b", 0.1606, 0.8394, 0.3423]], "relaxed_in": "r²SCAN+rVV10", "starting_structure": "a calculated one from the Materials Project"}, "notes_on_the_results": {"notes": ["Band gap with the coupling: 1.17 eV, direct, at the zone-boundary point k = (0, 0, 1.5), against 1.22 eV without it. Here k is in the reciprocal axes of the conventional cell.", "Without the coupling, the conduction edge at the zone-boundary point k = (0, 0, 1.5) has three levels within 130 meV. With it, the second pair of levels there lies 159 meV higher than the first, and the third 222 meV higher. That fits one threefold level which the crystal field has split, with a split-off energy of 149 meV, though the levels' orbitals weren't examined.", "Without the coupling, the valence edge isn't a threefold level that lies clear of the other bands, so it gets no split-off energy.", "Spins at the valence edge: the band's two branches lie 9.1 meV apart. The edge lies 0.012 Å⁻¹ from the zone-boundary point k = (0, 0, 1.5), where time reversal makes them meet, and under 1 meV higher than the band there. Near that point they part by 2αk, with a linear coefficient α of 0.40 eV Å across [0 0 1] and next to nothing along it. The spins circle round the point at right angles to k, in Rashba's pattern. Their component along any one axis makes up at most 50% of their squared length, with each direction of k weighted by its splitting squared. Rashba's pattern makes up 100% of the spins' squared length, with the same weights.", "Spins at the conduction edge: the band's two branches lie within 1 meV of each other. Near the zone-boundary point k = (0, 0, 1.5) they part by 2αk, with a linear coefficient α of 0.08 eV Å across [0 0 1] and next to nothing along it. The spins circle round the point at right angles to k, in Rashba's pattern. Their component along any one axis makes up at most 50% of their squared length, with each direction of k weighted by its splitting squared. Rashba's pattern makes up 100% of the spins' squared length, with the same weights."]}, "run_times": {"this_calculation": ["r²SCAN single point, 2 runs (5 atoms): 3 s (54 k-points) and 6 s (256 k-points) on 4 vCPUs (AMD EPYC).", "r²SCAN single point with band energies, 2 runs (5 atoms, 54 k-points): 7 s (bands at 17 k-points) and 12 s (bands at 69 k-points) on 4 vCPUs (AMD EPYC).", "r²SCAN+SOC single point with band energies (5 atoms, 54 k-points, with a search for the band edges over many further k-points): 10 s on 16 vCPUs (AMD EPYC).", "Together these used 4.5 vCPU-minutes."]}}